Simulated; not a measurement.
{"formula": "Fe4Ni2GeSi", "space_group": "P-4m2", "property": "band gap", "method": {"name": "HSE06, without phonons or spin–orbit coupling", "program": "dft", "known_error": "In our tests HSE06 and r²SCAN disagreed on which magnets are half-metals, as on Co₂MnSi and Co₂FeSi, and we have no test of one spin's gap against measurement."}, "notes": ["HSE06 exaggerates a metal's splitting of the spins, and can make a half-metal of one that really has no such gap, or no moments.", "The remaining notes are on the crystal's structure and ground state.", "r²SCAN puts the magnetic metals Cr, Fe and Co too low in energy beside many of their compounds, so one that has been made can seem unstable, most of all where that element is among its competing phases.", "r²SCAN can give a metal moments that are too large, or that the real one lacks, and can choose the wrong order."], "structure": {"cell": {"a": 4.008, "c": 5.694}, "sites": [["Fe", "1a", 0, 0, 0], ["Fe", "1c", 0.5, 0.5, 0.5], ["Fe", "2g", 0, 0.5, 0.2548], ["Ni", "2g", 0, 0.5, 0.7432], ["Ge", "1b", 0.5, 0.5, 0], ["Si", "1d", 0, 0, 0.5]], "relaxed_in": "r²SCAN", "starting_structure": "a calculated one from the Open Quantum Materials Database"}, "values": {"band_gap_eV": 0.0, "gap_of_one_spin_eV": 0.85}, "ground_state": {"method": "r²SCAN", "program": "dft", "energy_above_hull_meV_per_atom": 29, "band_gap_eV": 0.0, "magnetic_order": "ferromagnetic"}, "notes_on_the_results": {"notes": ["It is a half-metal in HSE06: the minority spin has a gap of 0.85 eV, with the Fermi level about 0.5 eV above the gap's lower edge.", "In r²SCAN it isn't a half-metal."]}, "run_times": {"this_property": ["HSE06 single point with band energies (8 atoms, 245 k-points, bands at 10 k-points, spin-polarised): 66 s on 16 vCPUs (AMD EPYC).", "HSE06 single point (8 atoms, 245 k-points, spin-polarised): 45 s on 16 vCPUs (AMD EPYC).", "Together these used 30 vCPU-minutes."]}}